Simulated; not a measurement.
{"formula": "PdAu2Al2", "space_group": "Cmc2_1", "property": "Mössbauer parameters", "of": {"nucleus": "197Au"}, "method": {"name": "r²SCAN", "program": "dft", "known_error": "Those of linear gold(I) were 11 to 38% too small, and those of square-planar gold(III) up to 1.9 mm/s off, most of all where the measured one is near zero."}, "notes": ["Spin–orbit coupling is left out, which can move the gradients at and beside Au. In our tests it moved some heavy elements' by next to nothing, and Bi's in Bi₂Se₃ by over half.", "The line was fitted to shifts from −1.47 to +2.45 mm/s, so one outside that range may be further off."], "caution": "Some of these results are doubtful; see the notes after them.", "structure": {"cell": {"a": 4.265, "b": 13.985, "c": 5.374}, "sites": [["Pd", "4a", 0, 0.1325, 0], ["Au", "4a", 0, 0.3279, 0.1648], ["Au", "4a", 0, 0.4641, 0.7464], ["Al", "4a", 0, 0.0579, 0.5352], ["Al", "4a", 0, 0.2798, 0.6766]], "relaxed_in": "r²SCAN", "starting_structure": "a calculated one from the Alexandria database"}, "values": {"sites": {"Au1": {"isomer_shift_mm_per_s": null, "quadrupole_splitting_mm_per_s": 1.2, "Vzz_1e21_V_per_m2": 11.3, "asymmetry": 0.0, "Vzz_axis": "towards a neighbouring Al"}, "Au2": {"isomer_shift_mm_per_s": null, "quadrupole_splitting_mm_per_s": 0.53, "Vzz_1e21_V_per_m2": 4.97, "asymmetry": 0.18, "Vzz_axis": "towards a neighbouring Al"}}}, "ground_state": {"method": "r²SCAN", "program": "dft", "energy_above_hull_meV_per_atom": 51, "magnetic_order": "none"}, "notes_on_the_results": {"notes": ["The parameters are for atoms at rest. Velocities are for the γ ray of 77.3 keV. The splitting has the sign of eQVzz, for the ground level's tabulated quadrupole moment Q of +547 mb (Stone, IAEA, INDC(NDS)-0833, 2021). A site's number counts its element's sites in the structure's order.", "At Au1 the isomer shift comes out as +3.21 mm/s.", "At Au2 the isomer shift comes out as +1.75 mm/s.", "At Au2, a coarser mesh of k-points changes the quadrupole splitting by 0.03 mm/s.", "By Löwdin's projections in the DFT code, Au1's d orbitals hold 9.61 electrons, and dxy + dx²−y² − (dxz + dyz)/2 − dz² is −0.02, with z along the axis of Vzz; Au2's d orbitals hold 9.62 electrons, and dxy + dx²−y² − (dxz + dyz)/2 − dz² is −0.01, with z along the axis of Vzz. These counts move charge from anions to cations, so they compare only between sites with like neighbours, and to about 0.03 electron. A positive imbalance makes Vzz more positive, but uneven p orbitals, which aren't counted, often outweigh it.", "The isomer shift is against a source in Pt, from the density at the nucleus by a straight line that is fitted to the measured shifts of 12 sites. It misses those by nearly a fifth of their range, so the shift isn't given as a value."]}, "run_times": {"this_property": ["r²SCAN single point with electric field gradients (10 atoms, 2,700 k-points): 3.2 min on 4 vCPUs (Intel Xeon).", "r²SCAN single point with electric field gradients on a coarser k-mesh as a check (10 atoms, 1,200 k-points): 57 s on 4 vCPUs (Intel Xeon).", "r²SCAN single point (10 atoms, 576 k-points): 36 s on 4 vCPUs (AMD EPYC).", "Together these used 19 vCPU-minutes."]}}